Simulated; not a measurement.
{"formula": "Tl2HgI2F2", "space_group": "C2/m", "property": "refractive index and optical absorption", "method": {"name": "r²SCAN+rVV10 by independent particles, moved to HSE06's gap, without excitons, local fields, phonons or spin–orbit coupling", "program": "dft", "known_error": "In our tests on 54 crystals with direct gaps over 1.2 eV, it missed the refractive index measured below the gap by 3% on average, while Abbe numbers were about a quarter too high, and absorption near the edge was often only half the measured."}, "notes": ["Local fields would lower the index and the absorption most for light polarised perpendicular to its layers. In our tests on four layered semiconductors, that index less the one within the layers was 0.2 to 0.6 too high, so a large birefringence may be half the real one, and a small one many times too small or of the wrong sign. If p, d or f levels of Tl, Hg and I form a band edge, spin–orbit coupling mixes them, which can brighten a weak or forbidden transition, though not one that parity forbids.", "The onsets share the error of HSE06's gap. In our tests on ten halides of Tl or Pb, HSE06 without spin–orbit coupling missed the measured gap by 0.3 eV on average, either way.", "In our tests on five halides of Tl or Pb, HSE06's gap with the coupling was 0.4 to 1.0 eV narrower than the measured one.", "Coordinates of k are in the reciprocal axes of the conventional cell.", "The remaining notes are on the crystal's structure and ground state.", "Without spin–orbit coupling, the gap in r²SCAN+rVV10 of a halide of Tl or Pb is typically about 10% too narrow.", "With spin–orbit coupling a gap in r²SCAN+rVV10 is usually too narrow, so it needn't be nearer the real one than the gap without."], "caution": "Some of these results are doubtful; see the notes after them.", "structure": {"cell": {"a": 13.561, "b": 4.211, "c": 8.49, "beta": 126.66}, "sites": [["Tl", "4i", 0.1699, 0, 0.7464], ["Hg", "2a", 0, 0, 0], ["I", "4i", 0.4243, 0, 0.7047], ["F", "4i", 0.2017, 0, 0.0726]], "relaxed_in": "r²SCAN+rVV10", "starting_structure": "a calculated one from the Alexandria database"}, "values": {"refractive_index_at_long_wavelengths": 2.27, "electronic_permittivity": 5.17, "refractive_index_at_589_nm": 2.42, "refractive_index_at_589_nm_by_polarisation": {"at 25° from a": 2.23, "along b": 2.5, "at 12° from c": 2.52}, "birefringence_at_long_wavelengths": 0.214, "birefringence_at_589_nm": 0.285, "abbe_number": null, "onset_of_direct_absorption_at_1_per_μm_eV": 2.93, "onset_above_band_gap_eV": 0.44, "onset_of_direct_absorption_at_10_per_μm_eV": 3.36, "direct_absorption_at_589_nm_per_μm": 0, "efficiency_of_an_ideal_solar_cell_0.5_μm_thick_by_direct_absorption_percent": 4.5}, "ground_state": {"method": "r²SCAN+rVV10", "program": "dft", "energy_above_hull_meV_per_atom": 5, "magnetic_order": "none"}, "notes_on_the_results": {"notes": ["Every transition is moved up by 0.59 eV, which makes the least direct gap 2.91 eV, as in HSE06. The band gap in HSE06 is 2.48 eV, and without phonons nothing is absorbed between the two.", "The transition across r²SCAN+rVV10's least direct gap, at a point near k = (0, 0.38, 0.02), is weak: its Kane energy 2|p|²/m is 0.07 eV, as a mean over polarisations. The first transition at that point whose mean Kane energy is 1 eV or more lies 1.55 eV higher.", "The polarisations' onsets lie close together: their spread, from where one reaches 1 per μm to where all do, is 0.06 eV.", "Up to 10 eV, the mean ε₂, smoothed by 0.1 eV, has peaks of 7.1 at 5.2 eV and 7.2 at 6.0 eV.", "The mean index rises by 0.1369 from 656 to 486 nm, for an Abbe number of 10.4, which doesn't count, since with phonons the crystal would absorb some of that light across its indirect gap.", "Sunlight (AM1.5G) offers 6.4 mA/cm² above the band gap of 2.48 eV, of which a film 500 nm thick on a mirror, with no reflection at its front, absorbs 2.3 by direct transitions. With only the radiative loss of a perfect absorber with that gap, a film's efficiency would be 4.5%. With so indirect a gap a real film also absorbs with a phonon's help, as silicon does, and could be far more efficient.", "Spin–orbit coupling, which is left out, narrows the least direct gap by 0.12 eV, and may move the onsets by as much."]}, "run_times": {"this_property": ["HSE06 single point with band energies (7 atoms, 72 k-points, bands at 11 k-points): 25 s on 16 vCPUs (Intel Xeon).", "r²SCAN+rVV10 single point with independent-particle optics (7 atoms, 80 k-points, 20-point k-mesh for the optics, 83 bands, k·p interpolation between the k-points): 23 s on 4 vCPUs (AMD EPYC).", "r²SCAN+rVV10 single point with independent-particle optics (7 atoms, 80 k-points, 1 k-point for the optics, 14 empty bands): 31 s on 4 vCPUs (Intel Xeon).", "Together these used 10 vCPU-minutes."]}}